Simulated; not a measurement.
{"material": "Rh on GaP(110)", "family": "semiconductors under one contact", "design": {"semiconductor": "GaP", "face": "(110)", "contact": "Rh"}, "name": "Rh on GaP(110)", "semiconductor": "GaP", "semiconductor_face": "(110)", "contact": "Rh", "contact_structure": "fcc", "contact_space_group": "Fm-3m", "spin": "none, so any magnetic order is left out", "terminating_element": null, "segregated_element": null, "method": "Periodic cells of alternating semiconductor and contact, each with two interfaces and its own orientation of the contact, which takes the strain. The learned potential PET-MAD chose each cell's endings and arrangement. Our DFT code then relaxed all but the semiconductor's middle in r²SCAN (PAW, 480 eV). A barrier joins r²SCAN's Fermi level to the bulk's HSE06 band edges through the electrostatic potential in that middle, with spin–orbit coupling in the valence edge. It and the interface energy are means of the cell's two interfaces. The interface energy is against the bulk semiconductor and the strained contact, whose strain energy is the learned potential's, at the chemical potentials given, which are in the middle of any range that is left free, and against the pure element for any added atoms. That with no reservoir has each cell at the potentials that favour it least, of those that the two crystals allow. A relaxation has settled once its forces are under 0.12 eV/Å and the next step promises under 0.03 eV, or once they are under 0.35 eV/Å and two steps have gained under 0.03 eV.", "check_against_measurements": {"summary": "The calculated electron barriers were compared with 84 published values, for cleanly laid metals and a few silicides on 16 semiconductors, and their difference between two semiconductors under one contact was 0.42 eV off (root mean square), or 0.38 eV without two partly finished cases. Diamond, SiC, GaN and ZnO were then set aside, as their barriers had been 0.6 to 1.2 eV off in separate checks of changing the contact, and on the other eleven it was 0.30 eV off, against 0.58 eV for predicting none, with barriers that were 0.16 eV too low on average, and nearly 0.4 eV on ZnS, ZnTe and CdTe. The difference between two contacts on one III–V crystal was worse than predicting none, and so was that between two nitrides or other such compounds on Si or Ge. On Ge, counting a later comparison, six of the seven contacts that were calculated under 0.35 eV measure 0.49 to 0.60. The ordered alloys, InAs, GaSb, AlSb, AlP, BP, BAs, BeTe, CdSe, the polar faces of CdS, compound contacts on any of these but Si and Ge, hole barriers, interface energies and the effect of changing the face are unchecked.", "properties": {"electron barrier": {"bar": "missed, with an error in a change of 0.42 eV, against a bar of 0.40 and 1.50 for predicting no change, once two partly finished cases are counted", "least_change_taken_as_resolved": "0.45 eV"}}, "failed": {"a barrier's change between two contacts on one III–V crystal": "an error in a change of 0.22 eV, against a bar of 0.40 and 0.17 for predicting no change", "a barrier's change between two nitrides or other such compounds on Si or Ge": "an error in a change of 0.36 eV, against a bar of 0.40 and 0.26 for predicting no change"}}, "notes": ["every interface is clean and at 0 K; the search lets the outer 3 to 4 Å of each crystal mix, which for a reactive metal can take up most or all of the contact, as that may be only 11 Å thick", "the search is short and can miss the lowest arrangement, and the barriers have no image lowering or band bending", "the k-mesh is shifted to leave out the zone's centre, so states at a band's very edge aren't sampled; a negative barrier means that the Fermi level lies in the band, and its size is rough", "VASP supplied the band edges' small steps from the k-mesh to the true extrema, and the spin–orbit shift"], "caution": "Some of these results are doubtful; see the notes after them.", "electron_barrier_eV": 1.35, "hole_barrier_eV": 0.88, "hse06_band_gap_eV": 2.23, "interface_energy_J_per_m2": -0.72, "interface_energy_with_no_reservoir_J_per_m2": -0.72, "values_are": "means over the cells", "cells_without_a_result": 0, "barrier_standard_error_eV": 0.2, "barrier_standard_error_is": "from these cells' scatter", "chemical_potentials_against_the_elements_eV": {"Ga": -0.53, "P": -0.53, "Rh": 0.0}, "cells": [{"contact_face": "(110)", "contact_strains_percent": [1.4, 1.4], "area_angstrom2": 63.0, "formula": "Ga38P38Rh61", "electron_barrier_eV": 1.15, "hole_barrier_eV": 1.08, "interface_energy_J_per_m2": -0.75, "rough_electron_barriers_at_the_semiconductors_upper_and_lower_faces_from_the_field_in_its_middle_eV": [1.05, 1.26], "depth_of_the_deepest_atom_whose_bonding_differs_from_the_bulks_angstrom": 5.8, "k_mesh": [4, 4, 1], "largest_force_eV_per_angstrom": 0.118, "relaxation_settled": true, "thickest_mixed_layer_angstrom": 5.5, "contact_atoms": 61, "contact_atoms_over_3.6_angstrom_from_the_semiconductors": 19, "structure_from_the_learned_potential": {"lattice_angstrom": [[3.854, 5.45, 0.0], [-7.707, 5.45, 0.0], [-0.033, 2.434, 36.689]], "species": ["Rh", "Rh", "Rh", "Rh", "Rh", "Rh", "Ga", "Rh", "Rh", "Rh", "Rh", "P", "Rh", "P", "Rh", "Ga", "Rh", "Rh", "P", "Rh", "Rh", "Rh", "Rh", "P", "P", "Ga", "Rh", "Ga", "Ga", "Rh", "Ga", "Ga", "Ga", "P", "P", "P", "Ga", "P", "Ga", "P", "Ga", "P", "Ga", "P", "Ga", "P", "Ga", "P", "Ga", "P", "Ga", "P", "Ga", "P", "Ga", "P", "Ga", "P", "Ga", "P", "Ga", "P", "Ga", "P", "Ga", "P", "Ga", "P", "Ga", "P", "Ga", "P", "Ga", "P", "Ga", "P", "Ga", "P", "P", "P", "Ga", "Ga", "Ga", "P", "Ga", "Rh", "Ga", "P", "P", "Ga", "P", "Rh", "Rh", "Rh", "Rh", "Rh", "Rh", "P", "Ga", "Ga", "Rh", "P", "Rh", "Rh", "Rh", "Ga", "P", "Rh", "Rh", "Rh", "Rh", "Rh", "Rh", "Rh", "Rh", "Rh", "Rh", "Rh", "Rh", "Rh", "Rh", "Rh", "Rh", "Rh", "Rh", "Rh", "Rh", "Rh", "Rh", "Rh", "Rh", "Rh", "Rh", "Rh", "Rh", "Rh", "Rh"], "cartesian_positions_angstrom": [[-0.908, 6.948, -15.114], [0.311, 3.234, -15.105], [-3.421, 6.035, -14.991], [-4.803, 9.627, -15.059], [-2.29, 2.351, -15.041], [-6.037, 5.104, -14.974], [0.971, 5.46, -13.872], [-5.3, 7.351, -13.648], [-4.015, 3.873, -13.549], [-0.364, 0.982, -13.547], [-2.611, 8.073, -13.326], [-1.428, 3.119, -13.133], [-1.501, 5.331, -13.125], [-4.251, 9.572, -12.901], [0.72, 3.333, -12.46], [-3.783, 6.037, -12.198], [0.829, 7.237, -12.143], [-6.138, 5.023, -11.98], [-1.097, 8.574, -11.554], [2.474, 5.006, -11.071], [-1.383, 3.784, -10.759], [-2.127, 6.77, -10.52], [-5.463, 7.294, -10.32], [0.85, 3.597, -10.303], [-1.779, 1.66, -10.241], [-7.062, 5.594, -9.678], [0.124, 8.097, -9.579], [-3.912, 5.568, -9.389], [-0.447, 5.634, -9.211], [2.112, 5.945, -8.373], [-2.078, 7.956, -8.117], [-5.676, 8.113, -7.959], [-1.936, 2.908, -7.587], [-3.822, 9.663, -7.776], [-4.014, 4.068, -7.618], [0.062, 4.116, -7.488], [-3.861, 5.518, -5.711], [-1.956, 6.874, -5.888], [-7.61, 5.453, -5.774], [-5.754, 6.888, -5.855], [-0.039, 5.529, -5.669], [-1.901, 1.316, -5.807], [-1.927, 8.175, -3.854], [-3.854, 4.088, -3.854], [-5.781, 8.175, -3.854], [-3.854, 9.538, -3.854], [-1.927, 2.725, -3.854], [0.0, 4.088, -3.854], [-3.854, 5.45, -1.927], [-1.927, 6.812, -1.927], [-7.708, 5.45, -1.927], [-5.781, 6.812, -1.927], [0.0, 5.45, -1.927], [-1.927, 1.362, -1.927], [-1.927, 8.175, 0.0], [-3.854, 4.088, 0.0], [-5.781, 8.175, 0.0], [-3.854, 9.538, 0.0], [-1.927, 2.725, 0.0], [0.0, 4.088, 0.0], [-3.854, 5.45, 1.927], [-1.927, 6.812, 1.927], [-7.708, 5.45, 1.927], [-5.781, 6.812, 1.927], [0.0, 5.45, 1.927], [-1.927, 1.362, 1.927], [-1.927, 8.175, 3.854], [-3.854, 4.088, 3.854], [-5.781, 8.175, 3.854], [-3.854, 9.538, 3.854], [-1.927, 2.725, 3.854], [0.0, 4.088, 3.854], [-3.855, 5.462, 5.79], [-1.913, 6.844, 5.821], [-7.741, 5.444, 5.771], [-5.806, 6.773, 5.759], [-0.012, 5.456, 5.762], [-1.945, 1.35, 5.76], [0.062, 4.085, 7.656], [-3.849, 9.487, 7.668], [-1.88, 2.77, 7.594], [-1.804, 8.271, 7.722], [-5.741, 8.111, 7.67], [-3.64, 4.287, 7.883], [-0.249, 5.488, 9.507], [-0.334, 8.066, 9.666], [-4.34, 10.337, 9.789], [-1.703, 1.876, 9.785], [-5.711, 6.974, 9.73], [-3.28, 4.948, 10.338], [-2.349, 8.097, 10.714], [-5.827, 4.904, 10.773], [0.222, 1.624, 11.075], [1.493, 5.672, 11.266], [-4.202, 7.061, 11.382], [-1.417, 6.171, 11.562], [-1.751, 3.366, 11.509], [0.447, 3.756, 12.174], [-4.254, 10.229, 12.548], [0.162, 7.818, 12.679], [-2.31, 8.7, 12.939], [-5.374, 5.465, 13.018], [-6.14, 7.64, 13.461], [-1.095, 1.387, 13.612], [0.322, 5.522, 13.68], [-2.18, 4.782, 13.675], [-4.029, 8.168, 14.274], [-4.086, 5.99, 14.792], [-6.738, 5.235, 14.89], [2.279, 4.383, 14.986], [-1.556, 7.057, 14.979], [-2.897, 2.609, 15.022], [-0.302, 3.405, 15.083], [-6.083, 7.522, 16.364], [-2.236, 4.81, 16.351], [-0.955, 1.166, 16.29], [-3.438, 8.459, 16.408], [-4.804, 3.891, 16.346], [0.323, 5.715, 16.326], [-6.738, 5.29, 17.66], [-2.881, 2.539, 17.636], [2.26, 4.344, 17.7], [-4.174, 6.156, 17.65], [-1.591, 7.064, 17.664], [-0.298, 3.442, 17.687], [-3.528, 8.44, 19.072], [0.352, 5.701, 18.98], [-6.086, 7.525, 19.02], [-4.81, 3.906, 18.984], [-2.214, 4.816, 19.007], [-0.938, 1.161, 18.958], [-4.172, 6.202, 20.359], [-0.309, 3.402, 20.336], [-6.708, 5.278, 20.354], [-1.583, 7.091, 20.32], [-2.889, 2.505, 20.255], [2.272, 4.329, 20.366]]}, "structure_relaxed_in_r2scan": {"lattice_angstrom": [[3.854, 5.45, 0.0], [-7.707, 5.45, 0.0], [-0.017, 2.429, 36.674]], "species": ["Rh", "Rh", "Rh", "Rh", "Rh", "Rh", "Ga", "Rh", "Rh", "Rh", "Rh", "P", "Rh", "P", "Rh", "Ga", "Rh", "Rh", "P", "Rh", "Rh", "Rh", "Rh", "P", "P", "Ga", "Rh", "Ga", "Ga", "Rh", "Ga", "Ga", "Ga", "P", "P", "P", "Ga", "P", "Ga", "P", "Ga", "P", "Ga", "P", "Ga", "P", "Ga", "P", "Ga", "P", "Ga", "P", "Ga", "P", "Ga", "P", "Ga", "P", "Ga", "P", "Ga", "P", "Ga", "P", "Ga", "P", "Ga", "P", "Ga", "P", "Ga", "P", "Ga", "P", "Ga", "P", "Ga", "P", "P", "P", "Ga", "Ga", "Ga", "P", "Ga", "Rh", "Ga", "P", "P", "Ga", "P", "Rh", "Rh", "Rh", "Rh", "Rh", "Rh", "P", "Ga", "Ga", "Rh", "P", "Rh", "Rh", "Rh", "Ga", "P", "Rh", "Rh", "Rh", "Rh", "Rh", "Rh", "Rh", "Rh", "Rh", "Rh", "Rh", "Rh", "Rh", "Rh", "Rh", "Rh", "Rh", "Rh", "Rh", "Rh", "Rh", "Rh", "Rh", "Rh", "Rh", "Rh", "Rh", "Rh", "Rh", "Rh"], "cartesian_positions_angstrom": [[-0.926, 6.958, -15.096], [0.288, 3.254, -15.081], [-3.445, 6.042, -15.005], [-4.788, 9.627, -15.05], [-2.294, 2.365, -15.024], [-6.059, 5.117, -14.989], [0.947, 5.493, -13.893], [-5.36, 7.326, -13.698], [-4.065, 3.865, -13.576], [-0.365, 1.014, -13.538], [-2.709, 8.086, -13.352], [-1.395, 3.148, -13.124], [-1.553, 5.349, -13.141], [-4.328, 9.612, -12.874], [0.792, 3.399, -12.464], [-3.83, 6.032, -12.209], [0.844, 7.271, -12.151], [-6.179, 5.014, -11.997], [-1.157, 8.557, -11.612], [2.444, 5.042, -11.01], [-1.348, 3.776, -10.775], [-2.109, 6.734, -10.55], [-5.439, 7.255, -10.323], [0.856, 3.525, -10.286], [-1.845, 1.695, -10.184], [-7.046, 5.56, -9.684], [0.068, 8.188, -9.645], [-3.861, 5.581, -9.365], [-0.386, 5.655, -9.246], [2.158, 5.95, -8.352], [-2.033, 7.935, -8.127], [-5.674, 8.103, -7.958], [-1.938, 2.896, -7.598], [-3.791, 9.622, -7.781], [-3.978, 4.076, -7.595], [0.066, 4.127, -7.508], [-3.857, 5.529, -5.708], [-1.94, 6.876, -5.877], [-7.607, 5.427, -5.789], [-5.762, 6.886, -5.841], [-0.034, 5.521, -5.668], [-1.894, 1.298, -5.794], [-1.927, 8.175, -3.854], [-3.854, 4.088, -3.854], [-5.781, 8.175, -3.854], [-3.854, 9.538, -3.854], [-1.927, 2.725, -3.854], [0.0, 4.088, -3.854], [-3.854, 5.45, -1.927], [-1.927, 6.812, -1.927], [-7.708, 5.45, -1.927], [-5.781, 6.812, -1.927], [0.0, 5.45, -1.927], [-1.927, 1.362, -1.927], [-1.927, 8.175, 0.0], [-3.854, 4.088, 0.0], [-5.781, 8.175, 0.0], [-3.854, 9.538, 0.0], [-1.927, 2.725, 0.0], [0.0, 4.088, 0.0], [-3.854, 5.45, 1.927], [-1.927, 6.812, 1.927], [-7.708, 5.45, 1.927], [-5.781, 6.812, 1.927], [0.0, 5.45, 1.927], [-1.927, 1.362, 1.927], [-1.927, 8.175, 3.854], [-3.854, 4.088, 3.854], [-5.781, 8.175, 3.854], [-3.854, 9.538, 3.854], [-1.927, 2.725, 3.854], [0.0, 4.088, 3.854], [-3.848, 5.452, 5.805], [-1.908, 6.835, 5.809], [-7.726, 5.439, 5.767], [-5.794, 6.77, 5.753], [0.0, 5.454, 5.77], [-1.926, 1.353, 5.762], [0.086, 4.101, 7.675], [-3.834, 9.48, 7.649], [-1.842, 2.787, 7.593], [-1.78, 8.26, 7.715], [-5.726, 8.112, 7.659], [-3.632, 4.267, 7.892], [-0.244, 5.472, 9.559], [-0.385, 8.07, 9.717], [-4.32, 10.315, 9.778], [-1.751, 1.933, 9.813], [-5.707, 6.974, 9.734], [-3.286, 4.963, 10.321], [-2.412, 8.135, 10.706], [-5.878, 4.934, 10.814], [0.22, 1.669, 11.058], [1.541, 5.668, 11.256], [-4.205, 7.033, 11.422], [-1.452, 6.204, 11.573], [-1.722, 3.424, 11.532], [0.507, 3.751, 12.178], [-4.159, 10.321, 12.502], [0.192, 7.822, 12.64], [-2.274, 8.699, 12.937], [-5.274, 5.429, 13.032], [-6.159, 7.571, 13.497], [-1.095, 1.373, 13.645], [0.305, 5.53, 13.673], [-2.197, 4.828, 13.728], [-4.038, 8.221, 14.231], [-4.132, 6.056, 14.873], [-6.756, 5.212, 14.905], [2.239, 4.364, 14.977], [-1.58, 7.069, 15.007], [-2.921, 2.574, 15.028], [-0.319, 3.4, 15.077], [-6.114, 7.52, 16.368], [-2.273, 4.792, 16.348], [-0.968, 1.17, 16.295], [-3.472, 8.442, 16.392], [-4.832, 3.898, 16.343], [0.31, 5.712, 16.319], [-6.75, 5.273, 17.648], [-2.888, 2.532, 17.632], [2.244, 4.35, 17.672], [-4.192, 6.167, 17.653], [-1.599, 7.06, 17.665], [-0.331, 3.443, 17.679], [-3.538, 8.421, 19.036], [0.32, 5.704, 18.973], [-6.084, 7.522, 19.011], [-4.822, 3.904, 18.986], [-2.226, 4.819, 19.01], [-0.966, 1.146, 18.969], [-4.18, 6.191, 20.358], [-0.322, 3.4, 20.332], [-6.721, 5.274, 20.318], [-1.608, 7.091, 20.325], [-2.906, 2.507, 20.265], [2.267, 4.336, 20.327]]}}, {"contact_face": "(110)", "contact_strains_percent": [1.4, 1.4], "area_angstrom2": 42.0, "formula": "Ga26P26Rh41", "electron_barrier_eV": 1.55, "hole_barrier_eV": 0.69, "interface_energy_J_per_m2": -0.7, "rough_electron_barriers_at_the_semiconductors_upper_and_lower_faces_from_the_field_in_its_middle_eV": [1.64, 1.46], "k_mesh": [4, 4, 1], "largest_force_eV_per_angstrom": 0.09, "relaxation_settled": true, "thickest_mixed_layer_angstrom": 3.1, "contact_atoms": 41, "contact_atoms_over_3.6_angstrom_from_the_semiconductors": 16, "structure_from_the_learned_potential": {"lattice_angstrom": [[3.854, 5.45, 0.0], [-3.854, 5.45, 0.0], [1.538, -3.261, 37.649]], "species": ["Rh", "Rh", "Rh", "Rh", "Rh", "Rh", "Rh", "Rh", "P", "P", "Ga", "Rh", "Ga", "Rh", "Rh", "Rh", "P", "Ga", "P", "Ga", "Ga", "Ga", "P", "P", "Ga", "P", "Ga", "P", "Ga", "P", "Ga", "P", "Ga", "P", "Ga", "P", "Ga", "P", "Ga", "P", "Ga", "P", "Ga", "P", "Ga", "P", "Ga", "P", "Ga", "P", "Ga", "P", "P", "P", "Ga", "Ga", "Ga", "Ga", "P", "Rh", "P", "Rh", "Rh", "Rh", "P", "P", "Rh", "Ga", "Ga", "Rh", "Rh", "Rh", "Rh", "Rh", "Rh", "Rh", "Rh", "Rh", "Rh", "Rh", "Rh", "Rh", "Rh", "Rh", "Rh", "Rh", "Rh", "Rh", "Rh", "Rh", "Rh", "Rh", "Rh"], "cartesian_positions_angstrom": [[-2.246, 5.467, -15.369], [1.623, 8.159, -15.338], [1.574, 2.736, -15.195], [1.585, 5.528, -15.195], [-0.285, 1.332, -13.801], [-0.468, 6.797, -13.807], [0.065, 9.54, -13.716], [-0.553, 4.071, -13.72], [1.711, 4.166, -13.37], [-2.259, 5.77, -12.902], [1.527, 7.684, -12.738], [-1.158, 8.324, -11.573], [0.24, 3.558, -11.392], [1.732, 5.581, -11.366], [-2.163, 4.126, -11.236], [0.449, 1.18, -11.016], [2.262, 7.52, -10.134], [-0.357, 10.0, -9.894], [-1.699, 7.124, -9.661], [-0.114, 5.441, -9.687], [1.974, 8.193, -7.809], [-1.932, 8.194, -7.591], [0.028, 4.141, -7.696], [0.004, 9.504, -7.642], [-0.013, 0.017, -5.767], [-1.934, 6.786, -5.736], [0.014, 5.465, -5.769], [1.932, 6.836, -5.835], [1.927, 2.725, -3.854], [0.0, 9.538, -3.854], [-1.927, 2.725, -3.854], [0.0, 4.088, -3.854], [0.0, 0.0, -1.927], [-1.927, 6.812, -1.927], [0.0, 5.45, -1.927], [1.927, 6.812, -1.927], [-1.927, 8.175, 0.0], [0.0, 9.538, 0.0], [-1.927, 2.725, 0.0], [0.0, 4.088, 0.0], [0.0, 0.0, 1.927], [-1.927, 6.812, 1.927], [0.0, 5.45, 1.927], [1.927, 6.812, 1.927], [1.927, 2.725, 3.854], [0.0, 9.538, 3.854], [-1.927, 2.725, 3.854], [0.0, 4.088, 3.854], [-0.02, 0.065, 5.746], [-1.906, 6.793, 5.783], [0.018, 5.434, 5.765], [1.904, 6.844, 5.823], [-0.036, 9.603, 7.617], [-0.005, 3.958, 7.608], [-1.869, 8.132, 7.726], [1.803, 8.143, 7.851], [0.302, 5.385, 9.365], [0.241, 9.999, 9.945], [-1.265, 7.291, 9.91], [1.108, 7.598, 10.171], [3.06, 6.612, 10.676], [-1.544, 5.246, 11.069], [1.584, 4.988, 11.443], [1.026, 2.238, 11.586], [-0.406, 3.777, 12.435], [-1.024, 8.954, 12.574], [1.181, 8.948, 12.919], [1.208, 6.506, 13.28], [-2.625, 6.043, 13.317], [-0.542, 2.236, 14.231], [3.008, 4.954, 14.31], [-0.606, 4.948, 14.352], [-0.801, 7.646, 14.397], [1.224, 9.019, 15.744], [1.216, 6.288, 15.797], [-2.641, 6.305, 15.808], [1.21, 3.573, 15.814], [-0.718, 2.218, 17.011], [-0.719, 4.92, 17.078], [-0.705, 7.671, 17.089], [3.139, 4.92, 17.043], [1.214, 9.022, 18.384], [-2.636, 6.299, 18.429], [1.212, 3.572, 18.433], [1.21, 6.297, 18.433], [3.144, 4.938, 19.708], [-0.717, 2.214, 19.682], [-0.718, 4.933, 19.757], [-0.712, 7.65, 19.759], [1.215, 6.3, 21.083], [1.202, 9.02, 21.078], [-2.636, 6.303, 21.064], [1.209, 3.594, 21.08]]}, "structure_relaxed_in_r2scan": {"lattice_angstrom": [[3.854, 5.45, 0.0], [-3.854, 5.45, 0.0], [1.53, -3.237, 37.612]], "species": ["Rh", "Rh", "Rh", "Rh", "Rh", "Rh", "Rh", "Rh", "P", "P", "Ga", "Rh", "Ga", "Rh", "Rh", "Rh", "P", "Ga", "P", "Ga", "Ga", "Ga", "P", "P", "Ga", "P", "Ga", "P", "Ga", "P", "Ga", "P", "Ga", "P", "Ga", "P", "Ga", "P", "Ga", "P", "Ga", "P", "Ga", "P", "Ga", "P", "Ga", "P", "Ga", "P", "Ga", "P", "P", "P", "Ga", "Ga", "Ga", "Ga", "P", "Rh", "P", "Rh", "Rh", "Rh", "P", "P", "Rh", "Ga", "Ga", "Rh", "Rh", "Rh", "Rh", "Rh", "Rh", "Rh", "Rh", "Rh", "Rh", "Rh", "Rh", "Rh", "Rh", "Rh", "Rh", "Rh", "Rh", "Rh", "Rh", "Rh", "Rh", "Rh", "Rh"], "cartesian_positions_angstrom": [[-2.215, 5.441, -15.348], [1.658, 8.125, -15.335], [1.604, 2.716, -15.19], [1.607, 5.486, -15.203], [-0.269, 1.296, -13.827], [-0.452, 6.784, -13.793], [0.079, 9.503, -13.746], [-0.497, 4.054, -13.74], [1.742, 4.134, -13.337], [-2.237, 5.737, -12.91], [1.568, 7.656, -12.747], [-1.109, 8.357, -11.564], [0.203, 3.566, -11.36], [1.713, 5.566, -11.361], [-2.208, 4.103, -11.252], [0.454, 1.196, -11.081], [2.227, 7.505, -10.126], [-0.335, 10.066, -9.862], [-1.705, 7.129, -9.676], [-0.142, 5.442, -9.669], [1.948, 8.186, -7.804], [-1.965, 8.188, -7.605], [0.0, 4.141, -7.682], [-0.026, 9.504, -7.629], [-0.023, 0.018, -5.758], [-1.946, 6.794, -5.744], [0.002, 5.47, -5.759], [1.925, 6.837, -5.828], [1.927, 2.725, -3.854], [0.0, 9.538, -3.854], [-1.927, 2.725, -3.854], [0.0, 4.088, -3.854], [0.0, 0.0, -1.927], [-1.927, 6.812, -1.927], [0.0, 5.45, -1.927], [1.927, 6.812, -1.927], [-1.927, 8.175, 0.0], [0.0, 9.538, 0.0], [-1.927, 2.725, 0.0], [0.0, 4.088, 0.0], [0.0, 0.0, 1.927], [-1.927, 6.812, 1.927], [0.0, 5.45, 1.927], [1.927, 6.812, 1.927], [1.927, 2.725, 3.854], [0.0, 9.538, 3.854], [-1.927, 2.725, 3.854], [0.0, 4.088, 3.854], [-0.03, 0.067, 5.735], [-1.914, 6.795, 5.772], [0.012, 5.437, 5.755], [1.897, 6.85, 5.829], [-0.043, 9.627, 7.625], [-0.029, 3.965, 7.616], [-1.883, 8.154, 7.69], [1.776, 8.131, 7.89], [0.31, 5.383, 9.374], [0.233, 9.968, 9.978], [-1.296, 7.278, 9.851], [1.052, 7.593, 10.251], [3.003, 6.642, 10.726], [-1.543, 5.246, 11.064], [1.613, 4.947, 11.434], [1.027, 2.23, 11.548], [-0.389, 3.776, 12.425], [-1.018, 8.91, 12.589], [1.198, 8.961, 12.928], [1.23, 6.488, 13.272], [-2.627, 6.056, 13.315], [-0.552, 2.244, 14.254], [3.043, 4.929, 14.324], [-0.616, 4.936, 14.342], [-0.74, 7.639, 14.415], [1.242, 9.019, 15.752], [1.247, 6.288, 15.779], [-2.638, 6.309, 15.79], [1.222, 3.564, 15.799], [-0.697, 2.206, 17.036], [-0.699, 4.922, 17.068], [-0.689, 7.676, 17.082], [3.145, 4.926, 17.063], [1.235, 9.018, 18.367], [-2.609, 6.298, 18.408], [1.234, 3.575, 18.409], [1.208, 6.299, 18.416], [3.157, 4.935, 19.693], [-0.708, 2.223, 19.665], [-0.706, 4.934, 19.74], [-0.692, 7.654, 19.738], [1.227, 6.29, 21.069], [1.229, 9.016, 21.053], [-2.633, 6.302, 21.032], [1.215, 3.583, 21.032]]}}], "notes_on_the_results": {"notes": ["in all of its cells the two crystals have mixed, so the interface isn't abrupt: the barrier there is that of the mixed layer found, and not of the contact's own crystal and face, and the interface energy includes the heat of that reaction, as far as this thin cell and short search let it go"]}, "run_times": ["structure search with the learned potential PET-MAD, 6 runs (93 to 204 atoms): 570 to 1,519 s each on 16 vCPUs (AMD EPYC).", "r²SCAN relaxation in our DFT code, 2 runs (93 to 137 atoms): 43 to 217 s each on 16 vCPUs (AMD EPYC).", "r²SCAN single point in our DFT code (137 atoms): 942 s on 16 vCPUs (AMD EPYC).", "r²SCAN single point in our DFT code (93 atoms): 81 s on 16 vCPUs (AMD EPYC)."]}